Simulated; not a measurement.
{"formula": "Zr3Ti2Co4", "space_group": "C2/m", "property": "altermagnetism and spin splitting", "method": {"name": "r²SCAN", "program": "dft", "known_error": "Its classing of a given order agreed with a second analysis for all 137 antiferromagnets in our tests, so it is as sure as the calculated order and structure."}, "notes": ["The remaining notes are on the crystal's structure and ground state.", "r²SCAN puts the magnetic metals Cr, Fe and Co too low in energy beside many of their compounds, so one that has been made can seem unstable, most of all where that element is among its competing phases."], "caution": "The crystal's structure or ground state is in some doubt; see the notes after the results.", "structure": {"cell": {"a": 9.092, "b": 3.951, "c": 8.036, "beta": 97.31}, "sites": [["Zr", "2a", 0, 0, 0], ["Zr", "4i", 0.3705, 0, 0.6145], ["Ti", "4i", 0.3238, 0, 0.2086], ["Co", "4i", 0.0813, 0, 0.6308], ["Co", "4i", 0.2944, 0, 0.9096]], "relaxed_in": "r²SCAN", "starting_structure": "a calculated one from the Alexandria database"}, "values": {"is_altermagnet": false, "largest_spin_moment_within_a_sphere_μB": 0.44}, "ground_state": {"method": "r²SCAN", "program": "dft", "energy_above_hull_meV_per_atom": 163, "magnetic_order": "antiferromagnetic", "kind_of_order_is_decided_in_this_method": false}, "notes_on_the_results": {"notes": ["In the calculated order, spins are parallel out to 2.77 Å, and opposed in all of the Co2–Co2 pairs at 3.83 Å and in none of the Co1–Co1 pairs at 3.95 Å. An element's sites are numbered as they come in the structure. The real crystal's pattern can be another.", "It isn't an altermagnet, since a translation takes one spin's atoms to the other's, which makes the two spins' bands the same at every k-point. None of the orders that were searched is one.", "The remaining notes are on the crystal's structure and ground state.", "The magnetic order is undecided, since the lowest states are too close to rank with confidence. DFT often gives a metal weak moments that the real one lacks, so this one's may not be real."]}}